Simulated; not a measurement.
{"formula": "AlTi4N3", "space_group": "P6_3/mmc", "property": "dilute substitutional solute", "of": {"solute": "O", "on_the_site_of": "N"}, "method": {"name": "r²SCAN supercell, relaxed in a fixed cell and corrected for its strain", "program": "dft", "known_error": "In pure non-magnetic metals, plain r²SCAN missed 22 measured heats of solution by 0.13 eV on average and up to 0.5, 32 changes of volume by 0.6 Å³ and up to 3.8, with transition metals' the worst, and 18 bindings with a vacancy by 0.07 eV and up to 0.2, and all three heats at saturation were 0.3 to 0.7 eV too high; no compound was checked."}, "notes": ["One atom of O took the place of one of N in a supercell of 144 atoms that repeats every 8.9 Å, and the atoms were relaxed in the fixed cell. Each of two unlike sites was calculated.", "An element's sites are numbered in the order in which the structure lists them."], "caution": "The crystal's structure or ground state is in some doubt; see the notes after the results.", "values": {"replaces": "N", "site": ["N", "2a", 0, 0, 0], "heat_of_solution_from_its_element_eV": -5.07, "chemical_potential_of_the_replaced_atom_for_that_heat_from_its_element_eV": -3.5, "heat_of_solution_at_saturation_eV": 0.05, "change_of_volume_Å3_per_solute_atom": 1.1}, "structure": {"cell": {"a": 2.98, "c": 23.405}, "sites": [["Al", "2c", "1/3", "2/3", 0.25], ["Ti", "4e", 0, 0, 0.1544], ["Ti", "4f", "1/3", "2/3", 0.0539], ["N", "2a", 0, 0, 0], ["N", "4f", "1/3", "2/3", 0.6052]], "relaxed_in": "r²SCAN", "starting_structure": "a measured one from the Crystallography Open Database"}, "ground_state": {"method": "r²SCAN", "program": "dft", "energy_above_hull_meV_per_atom": 0, "magnetic_order": "none"}, "notes_on_the_results": {"notes": ["Its heat of solution on N1 is −5.07 eV, counted from O₂ molecules, so dissolving it gives off heat. That is for the growth of the host that favours the solute most, with a chemical potential, counted from the element at 0 K, of −3.50 eV for N, in equilibrium with solid Ti₆N₅ from Alexandria and solid Ti₂AlN from the Materials Project. The heat would be −4.64 eV on N2. At saturation the heat on N1 is 0.05 eV, with chemical potentials, counted from the elements at 0 K, of −5.08 eV for O and −3.46 eV for N, in equilibrium with solid TiO from the Materials Project and solid Ti₂AlN from the Materials Project. The higher the heat at saturation, the less dissolves there. The other elements' sites weren't calculated, and may be cheaper.", "With the O on N1, relaxing moves the nearest atoms: 6 Ti by 0.07 Å outwards. The O stays on the site, and as nearest neighbours has 6 Ti at 2.20 Å. By the cell's stress and the host's bulk modulus, each atom of O would swell the crystal by 1.1 Å³, or 9% of a mean atom's volume. This state has no moments, and no run started with one on the solute.", "On N2 the O would change the volume by +0.5 Å³, and has 6 Ti at 2.11 to 2.15 Å.", "No site between the atoms was calculated. Each cell was relaxed again after the O had been pushed 0.3 Å off its place, so that no symmetry could hold it. That gained no more than 0.02 eV. A lower form may still have been missed. Zero-point motion and the entropy of vibrations are left out.", "The remaining notes are on the crystal's structure and ground state.", "The ground state's bands, in r²SCAN, touch or overlap only slightly, and that functional can close a real gap."]}, "run_times": {"this_property": ["Choice of a supercell, 2 runs: 2 s each on 16 vCPUs (AMD EPYC).", "r²SCAN single point (16 atoms, 1,323 k-points): 15 s on 4 vCPUs (AMD EPYC 9R45).", "r²SCAN single point, 6 runs: from 10 s (16 atoms, 1,323 k-points) to 4.4 min (144 atoms, 147 k-points) on 16 vCPUs (AMD EPYC), summing to 11 min.", "r²SCAN relaxation in a fixed cell, 6 runs (144 atoms, 18 k-points): from 50 s to 4.5 min (both of those: 5 steps) on 16 vCPUs (AMD EPYC), summing to 13 min.", "Together these used 6.5 vCPU-hours.", "Its runs, timed or not, include those on the perfect crystal, but not any shared ones behind its elements' energies and its competing phases."]}}